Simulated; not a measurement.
{"formula": "Mn5V2O8(OH)4", "space_group": "C2/m", "property": "Bader charges", "method": {"name": "r²SCAN+U (U = 1.7 eV on Mn and 1 eV on V), with Bader's analysis of the density", "program": "our DFT code", "known_error": "In our tests on over 100 crystals, our DFT code's and VASP's mean charges of an element differed by 0.01 e in the median, and by about 0.3 e at most, in perchlorates, where our DFT code's match a calculation with all the electrons."}, "notes": ["Sites are numbered by element in the order of the structure's list, and are given only where an element's atoms differ by 0.05 e or more.", "A Bader charge is not an oxidation state: in a salt it's usually smaller, and in an alloy it also counts how the atoms share the space.", "Our own script averages the atoms' charges, and gives any maximum of the density on a bond between two like atoms of a non-metal or metalloid to those atoms.", "The remaining notes are on the crystal's structure and ground state.", "In our tests on oxides of divalent Mn or Ni, the gap in r²SCAN with a U was mostly too narrow, by up to 1.8 eV.", "r²SCAN+U can choose the wrong magnetic order, or give one to a crystal that really has none."], "values": {"mean_charges_e": {"Mn": 1.59, "V": 2.27, "O": -1.24, "H": 0.6}, "charges_of_unlike_sites_e": {"O1": -1.23, "O2": -1.18, "O3": -1.35, "O4": -1.17}, "mean_basin_volumes_Å3": {"Mn": 9.8, "V": 7.6, "O": 14.3, "H": 2.0}}, "structure": {"cell": {"a": 9.624, "b": 9.55, "c": 5.363, "beta": 97.79}, "sites": [["Mn", "2a", 0, 0, 0], ["Mn", "4g", 0, 0.3486, 0], ["Mn", "4h", 0, 0.1833, 0.5], ["V", "4i", 0.3101, 0, 0.4492], ["O", "4i", 0.1272, 0, 0.3859], ["O", "4i", 0.3763, 0, 0.1656], ["O", "8j", 0.1074, 0.1754, 0.8646], ["O", "8j", 0.1332, 0.3545, 0.3761], ["H", "8j", 0.206, 0.1726, 0.8459]], "relaxed_in": "r²SCAN+U (U = 1.7 eV on Mn and 1 eV on V)", "starting_structure": "a calculated one from the Materials Project"}, "ground_state": {"method": "r²SCAN+U", "program": "our DFT code", "energy_above_hull_meV_per_atom": 0, "magnetic_order": "antiferromagnetic"}, "run_times": {"this_property": ["Our DFT code, r²SCAN+U single point with Bader charges (46 atoms, 80 k-points, spin-polarised): 1.7 min on 16 vCPUs (Intel Xeon)."]}}